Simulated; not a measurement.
{"subject": "A step of wet etching: the Si–O bond of Si(CH₂Cl)(CH₃)₂–OSiH₃, attacked in water by HF₂⁻, with 3 further water molecules", "context": "The cluster is a free molecule that stands for one site of a silylated oxide or low-k film, with no lattice to hold it. The etchant is met in buffered and dilute HF. Clusters and etchants are crossed systematically, so this needn't be a workable etch, and one step's rate isn't a film's etch rate.", "cluster_smiles": "C[Si:1](C)(CCl)[O:2][SiH3]", "etchant_smiles": "[F-:3].F", "numbered_atoms": "1 is the centre, 2 leaves it, and 3 or an atom like it attacks. Protons on N, O, S and halogens are free to move, so the names are of the starting forms.", "total_charge": -1, "method": {"search": "A learned potential (OrbMol-v2), with a correction for the solvent that we fitted to DFT, searched at random for the complexes, intermediates and saddles, with protons passing directly or by way of the other molecules. It kept only paths on which the named etchant breaks the named bond, though a water may bind the centre too, and which leave the cluster's other bonds whole. So an attack by another of the molecules, on another bond or on a capping group may be faster. Most of that search ran on a quicker network that we taught to copy the potential, which then refined the lowest. All structures are closed shells, so no path by way of radicals, or of the solid's own electrons and holes, was searched.", "structures_and_vibrations": "B3LYP-D4 in PySCF, in a C-PCM continuum of water with SMD's radii (but at least 2 Å for metals), then converged the lowest candidates, followed each saddle downhill to both its ends by relaxations in short steps, and gave the vibrations, by differences of its forces. Its basis is def2-SVP on H to F, and def2-TZVP on heavier atoms without the main groups' f functions, with diffuse functions on N, chalcogens and halogens. Every structure, vibration and energy here is from DFT or beyond. ", "energies": "Final energies are single points by PySCF, in the def2-TZVPD basis with density fitting, in SMD's continuum of water at 25 °C, with SMD18's radii for Br and I and at least 2 Å for each metal. Elements past Kr have def2's scalar-relativistic core potentials, and there is no other relativity, no spin–orbit coupling and no counterpoise correction. The second continuum is C-PCM, with 1.2 times the van der Waals radii (1.32 Å for H, and at least 2.4 Å for metals) and no surface tensions. The values in a vacuum are on the same structures. There most ions with two or more negative charges don't bind their last electrons, which only the basis holds in. CCSD(T) is a composite estimate of its basis limit in a vacuum, with ωB97M-V's solvation energy added: Hartree–Fock in quadruple zeta, MP2's correlation extrapolated from triple and quadruple zeta (both by PySCF), and Psi4's DLPNO-CCSD(T) less its local MP2 in triple zeta, with its normal cut-offs, but for a tight one on pairs and looser ones on triples. The bases are jun-cc-pV(n+d)Z for H, B to F and Al to Cl, cc-pwCVnZ for the d block, and aug-cc-pwCVnZ less its highest diffuse shell for the heavier p block, with core potentials from Cu on. The d block's outer cores and the heavier p block's d shells are correlated, and other cores are frozen. On 14 small reactions of ours, the local approximation was 0.014 eV (0.6% of their mean size) from canonical CCSD(T) on average, and at most 0.04 eV (3%), and bound every complex a little too weakly. ωB97M-V was repeated in def2-QZVPPD, as a check of the basis. Psi4 repeated ωB97M-V as a second code, with PCMSolver's IEF-PCM on the same spheres, in the median of five tilings. It began from PySCF's orbitals in a small basis, and took from PySCF SMD's surface tensions and any core potentials' integrals.", "charges_and_bond_orders": "Charges, Wiberg's bond orders (both in intrinsic atomic orbitals) and frontier levels are ωB97M-V's in SMD. Atoms are numbered by their lines in that point's own structure, and angles are in degrees.", "free_energies": "A free energy adds to each method's energy the zero-point and thermal terms of a rigid rotor and harmonic oscillator, with Grimme's free-rotor entropy for soft modes, at 1 mol/L. Each state is the lowest arrangement that was found for it, with no symmetry number or entropy of conformers, so values are for one bond. Changes of conformer and of hydrogen bonds, the moves of protons away from an intermediate's centre or within the reactants' and products' complexes, and a metal's uptake of water are all taken to be fast.", "barriers_and_rates": "The barrier is the largest rise in free energy along the path, from the separate reactants, their complex, or any intermediate that is reached before that rise's top. B3LYP-D4, with estimated thermal terms, judges which minima off the path are so reached. But where such a minimum seemed deep enough to raise the barrier, and its way in lay within about 30 kJ/mol of that top, ωB97M-V at 25 °C settles it for all methods. Every method's barrier is along the path that is lowest by ωB97M-V, which needn't be its own lowest. Rates are Eyring's, with no tunnelling or recrossing. The continuum is that of pure water at 25 °C at every temperature, which is a rough stand-in for a hot or concentrated bath, and its own entropy is counted in the energy. Bringing molecules together costs a gas's entropy here, so a barrier from the separate reactants probably grows too fast with temperature, by roughly 15 kJ/mol in 100 K, and these rates give no reliable activation energy."}, "known_errors": "These calculations missed their check against measurements, in every method. On 31 measured rates of molecules in water, ωB97M-V's barriers are 13 kJ/mol (17%) off on average, which is over a hundredfold in rate. It orders 49 of 53 clearly different pairs of molecules' rates rightly, but its differences are about as far off as the measured ones are large. Against 19 etch rates of Si, Ge and their compounds, each taken as one site's barrier, it's 27 kJ/mol (30%) off, and orders only 16 of 21 clear pairs rightly, so it doesn't predict selectivities. Its 22 activation energies are 30 kJ/mol (51%) too low on average. No molecule tested an oxidation, fluoride's attack on Si, or any bond of Si or Ge but Si–O, and nothing tested HfO₂, ZrO₂, a low-k film or any III–V compound but AlN. For Si–O bonds, ωB97M-V's barriers are 13 kJ/mol (19%) too high on average for four methylsiloxanes with H₃O⁺ and OH⁻, but 30 (30%) too low against six etch rates of silica. In our own tests, three new searches in place of the one, with an earlier and less thorough way of following them up, moved 102 barriers by 4 kJ/mol (6%) on average, 13 of them by over 10, and by at most 26. Converging and vibrating the structures again in a triple-zeta basis on every atom moved 21 smaller cases' barriers by 1.2 kJ/mol (1.4%) on average, and by at most 4. The forces leave out the grid's response. Adding it, on a finer grid, moved 34 structures' free energies by 0.3 kJ/mol on average (0.4% of a typical barrier), and by at most 3.", "separate_reactants": {"about": "The zero of every level is the cluster alone at 1 mol/L, and the etchant together with its waters at 1 mol/L, each in the continuum. The etchant's waters are arranged as in a further search, for forms with fewer hydrogen bonds, whose softer vibrations lower the free energy. ", "cluster": {"centre": "Si2", "centre's_charge": 1.59, "centre's_neighbours": [{"atoms": "Si2–O6", "group": "O(Si), which leaves", "length_ang": 1.657, "bond_order": 0.73, "charge": -1.0, "hydrogen_bonds_accepted": 0}, {"atoms": "Si2–C1", "group": "CH₃", "length_ang": 1.857, "bond_order": 0.84, "charge": -0.91, "angle_from_the_leaving_atom": 108}, {"atoms": "Si2–C3", "group": "CH₃", "length_ang": 1.858, "bond_order": 0.84, "charge": -0.92, "angle_from_the_leaving_atom": 110}, {"atoms": "Si2–C4", "group": "CH₂(Cl)", "length_ang": 1.888, "bond_order": 0.77, "charge": -0.68, "angle_from_the_leaving_atom": 107}], "highest_filled_eV": -9.965, "lowest_empty_eV": 0.876}, "etchant_with_its_waters": {"molecules": "HF₂⁻ + 3 H₂O", "highest_filled_eV": -11.33, "imaginary_modes_counted_as_real_per_cm": ["52i"]}}, "mechanism": "associative: the centre takes a new group, and the bond breaks afterwards", "lowest_path_found": [{"point": "the reactants' complex", "molecules": "Si₂C₃H₁₁OCl + HF₂⁻ + 3 H₂O", "free_energy_at_25_C_kJ_per_mol": {"ωB97M-V": 40.1, "PBE0-D3(BJ)": 36.1, "r²SCAN-D4": 34.6, "LC-ωPBE-D3(BJ)": 41.2, "ωB97M-V in C-PCM": 39.4}, "energy_without_thermal_terms_by_ωB97M-V_kJ_per_mol": -25.7, "centre": "Si2", "centre's_charge": 1.57, "centre's_neighbours": [{"atoms": "Si2–O6", "group": "O(Si), which leaves", "length_ang": 1.671, "bond_order": 0.7, "charge": -0.99, "hydrogen_bonds_accepted": 1}, {"atoms": "Si2–C1", "group": "CH₃", "length_ang": 1.856, "bond_order": 0.85, "charge": -0.91, "angle_from_the_leaving_atom": 110}, {"atoms": "Si2–C3", "group": "CH₃", "length_ang": 1.855, "bond_order": 0.85, "charge": -0.9, "angle_from_the_leaving_atom": 108}, {"atoms": "Si2–C4", "group": "CH₂(Cl)", "length_ang": 1.885, "bond_order": 0.78, "charge": -0.67, "angle_from_the_leaving_atom": 106}], "imaginary_modes_counted_as_real_per_cm": ["13i"]}, {"point": "saddle 1", "what": "Between the two ends of its descents, Si2–F9 forms, H26 moves from O10 to F8 and H30 moves from F9 to O10.", "unstable_mode_per_cm": "93i", "that_mode_mostly_changes": ["Si2–F9"], "free_energy_at_25_C_kJ_per_mol": {"ωB97M-V": 85.1, "PBE0-D3(BJ)": 89.4, "r²SCAN-D4": 78.9, "LC-ωPBE-D3(BJ)": 92.7, "ωB97M-V in C-PCM": 85.3}, "energy_without_thermal_terms_by_ωB97M-V_kJ_per_mol": 14.7, "centre": "Si2", "centre's_charge": 1.54, "centre's_neighbours": [{"atoms": "Si2–O6", "group": "O(Si), which leaves", "length_ang": 1.739, "bond_order": 0.59, "charge": -1.01, "hydrogen_bonds_accepted": 1}, {"atoms": "Si2–C1", "group": "CH₃", "length_ang": 1.872, "bond_order": 0.84, "charge": -0.89, "angle_from_the_leaving_atom": 100}, {"atoms": "Si2–C3", "group": "CH₃", "length_ang": 1.872, "bond_order": 0.85, "charge": -0.88, "angle_from_the_leaving_atom": 98}, {"atoms": "Si2–C4", "group": "CH₂(Cl)", "length_ang": 1.91, "bond_order": 0.78, "charge": -0.64, "angle_from_the_leaving_atom": 100}, {"atoms": "Si2–F9", "group": "F", "length_ang": 2.27, "bond_order": 0.17, "charge": -0.69, "hydrogen_bonds_accepted": 1, "angle_from_the_leaving_atom": 174}], "other_changing_bonds": [{"atoms": "F8–H26", "length_ang": 1.061, "bond_order": 0.49}, {"atoms": "F9–H30", "length_ang": 1.393, "bond_order": 0.22}, {"atoms": "O10–H26", "length_ang": 1.314, "bond_order": 0.33}, {"atoms": "O10–H30", "length_ang": 1.046, "bond_order": 0.62}], "other_imaginary_modes_counted_as_real_per_cm": ["15i"]}, {"point": "intermediate 1", "what": "an adduct", "molecules": "Si₂C₃H₁₁OClF⁻ + HF + 3 H₂O", "free_energy_at_25_C_kJ_per_mol": {"ωB97M-V": 79.7, "PBE0-D3(BJ)": 85.9, "r²SCAN-D4": 75.3, "LC-ωPBE-D3(BJ)": 89.2, "ωB97M-V in C-PCM": 79.7}, "energy_without_thermal_terms_by_ωB97M-V_kJ_per_mol": 6.6, "centre": "Si2", "centre's_charge": 1.54, "centre's_neighbours": [{"atoms": "Si2–O6", "group": "O(Si), which leaves", "length_ang": 1.781, "bond_order": 0.53, "charge": -1.01, "hydrogen_bonds_accepted": 1}, {"atoms": "Si2–C1", "group": "CH₃", "length_ang": 1.883, "bond_order": 0.83, "charge": -0.88, "angle_from_the_leaving_atom": 98}, {"atoms": "Si2–C3", "group": "CH₃", "length_ang": 1.881, "bond_order": 0.83, "charge": -0.88, "angle_from_the_leaving_atom": 95}, {"atoms": "Si2–C4", "group": "CH₂(Cl)", "length_ang": 1.92, "bond_order": 0.77, "charge": -0.65, "angle_from_the_leaving_atom": 97}, {"atoms": "Si2–F9", "group": "F", "length_ang": 2.007, "bond_order": 0.28, "charge": -0.66, "hydrogen_bonds_accepted": 1, "angle_from_the_leaving_atom": 175}], "imaginary_modes_counted_as_real_per_cm": ["4i"]}, {"point": "saddle 2", "what": "Between the two ends of its descents, Si2–O6 breaks and H24 moves from F9 to O6.", "unstable_mode_per_cm": "69i", "that_mode_mostly_changes": ["O6–H24", "F9–H24", "Si2–O6"], "free_energy_at_25_C_kJ_per_mol": {"ωB97M-V": 79.5, "PBE0-D3(BJ)": 85.9, "r²SCAN-D4": 77.0, "LC-ωPBE-D3(BJ)": 88.4, "ωB97M-V in C-PCM": 79.4}, "energy_without_thermal_terms_by_ωB97M-V_kJ_per_mol": 8.1, "note": "By ωB97M-V, with the thermal terms, it lies under a neighbouring minimum, and so is no barrier from that side.", "centre": "Si2", "centre's_charge": 1.55, "centre's_neighbours": [{"atoms": "Si2–O6", "group": "OH(Si), which leaves", "length_ang": 1.968, "bond_order": 0.37, "charge": -0.93, "hydrogen_bonds_accepted": 0}, {"atoms": "Si2–C1", "group": "CH₃", "length_ang": 1.876, "bond_order": 0.84, "charge": -0.89, "angle_from_the_leaving_atom": 92}, {"atoms": "Si2–C3", "group": "CH₃", "length_ang": 1.88, "bond_order": 0.84, "charge": -0.88, "angle_from_the_leaving_atom": 88}, {"atoms": "Si2–C4", "group": "CH₂(Cl)", "length_ang": 1.917, "bond_order": 0.78, "charge": -0.65, "angle_from_the_leaving_atom": 90}, {"atoms": "Si2–F8", "group": "F", "length_ang": 1.814, "bond_order": 0.4, "charge": -0.64, "hydrogen_bonds_accepted": 1, "angle_from_the_leaving_atom": 175}], "other_changing_bonds": [{"atoms": "O6–H24", "length_ang": 1.216, "bond_order": 0.41}, {"atoms": "F9–H24", "length_ang": 1.133, "bond_order": 0.41}]}, {"point": "the products' complex", "molecules": "SiC₃H₈ClF + SiH₄O + F⁻ + 3 H₂O", "free_energy_at_25_C_kJ_per_mol": {"ωB97M-V": 40.2, "PBE0-D3(BJ)": 42.4, "r²SCAN-D4": 34.0, "LC-ωPBE-D3(BJ)": 48.2, "ωB97M-V in C-PCM": 48.0}, "energy_without_thermal_terms_by_ωB97M-V_kJ_per_mol": -30.6, "centre": "Si2", "centre's_charge": 1.64, "centre's_neighbours": [{"atoms": "Si2–O6", "group": "OH(Si), which leaves", "length_ang": 4.222, "bond_order": 0, "charge": -0.93, "hydrogen_bonds_accepted": 1}, {"atoms": "Si2–C1", "group": "CH₃", "length_ang": 1.851, "bond_order": 0.85, "charge": -0.91}, {"atoms": "Si2–C3", "group": "CH₃", "length_ang": 1.849, "bond_order": 0.86, "charge": -0.92}, {"atoms": "Si2–C4", "group": "CH₂(Cl)", "length_ang": 1.878, "bond_order": 0.79, "charge": -0.68}, {"atoms": "Si2–F9", "group": "F", "length_ang": 1.65, "bond_order": 0.6, "charge": -0.58, "hydrogen_bonds_accepted": 1}]}], "barrier": {"at_25_C_kJ_per_mol": {"ωB97M-V": 85.1, "PBE0-D3(BJ)": 89.4, "r²SCAN-D4": 78.9, "LC-ωPBE-D3(BJ)": 92.7, "ωB97M-V in C-PCM": 85.3}, "range_over_the_methods_kJ_per_mol": 13.8, "that_range_as_percent_of_ωB97M-V's_barrier": 16, "by_ωB97M-V_it_runs": "from the separate reactants to saddle 1", "its_parts_by_ωB97M-V_kJ_per_mol": {"energy_in_a_vacuum": -19.2, "the_continuum": 33.9, "zero_point_energy": 7.6, "thermal_enthalpy": -5.1, "minus_T_times_entropy": 67.9}, "the_same_rise_by_the_structures'_B3LYP-D4_kJ_per_mol": 95.1, "the_same_rise_in_repeats_kJ_per_mol": {"ωB97M-V/def2-QZVPPD": 88.2, "ωB97M-V by Psi4": 85.2}}, "rates": [{"celsius": 25, "barrier_by_ωB97M-V_kJ_per_mol": 85.1, "log10_of_the_rate_per_second_with_1_mol_per_L_of_etchant": {"ωB97M-V": -2.1, "PBE0-D3(BJ)": -2.9, "r²SCAN-D4": -1.0, "LC-ωPBE-D3(BJ)": -3.5, "ωB97M-V in C-PCM": -2.1}, "log10_of_the_dilute_rate_constant_from_the_separate_reactants_by_ωB97M-V_L_per_mol_s": -2.1}, {"celsius": 80, "barrier_by_ωB97M-V_kJ_per_mol": 97.3, "log10_of_the_rate_per_second_with_1_mol_per_L_of_etchant": {"ωB97M-V": -1.5, "PBE0-D3(BJ)": -2.2, "r²SCAN-D4": -0.6, "LC-ωPBE-D3(BJ)": -2.7, "ωB97M-V in C-PCM": -1.5}}], "net_reaction": {"about": "That bond's reaction with the neutral reagent, between separate molecules in the continuum with no explicit water, each at 1 mol/L but for water, which is pure. Against eight measured equilibria, ωB97M-V's net reactions are 28 kJ/mol (109%) too favourable for the four in which HF replaces a borate's OH, and 6 (47%) off on average for the rest. Against the NBS tables (Wagman et al., J. Phys. Chem. Ref. Data 11, Suppl. 2, 1982), ωB97M-V in SMD hydrates a lone HF 14 kJ/mol (43%) too weakly, and a water 4 kJ/mol (16%) too strongly, which by itself makes the side with HF too high.", "smiles": "C[Si](C)(CCl)O[SiH3] + F >> C[Si](C)(F)CCl + O[SiH3]", "free_energy_at_25_C_kJ_per_mol": {"ωB97M-V": -31.1, "PBE0-D3(BJ)": -29.1, "r²SCAN-D4": -34.0, "LC-ωPBE-D3(BJ)": -27.6, "CCSD(T)": -28.6, "ωB97M-V in C-PCM": -27.6}, "energy_without_thermal_terms_by_ωB97M-V_kJ_per_mol": -23.9}, "other_saddles_or_held_points": {"about": "These are the structures' own B3LYP-D4 energies, with no thermal terms, above the reactants' complex. None is on the paths above.", "list": [{"between": ["the reactants' complex", "the products' complex"], "is_a_saddle": true, "energy_kJ_per_mol": 71.8, "changing_bonds_ang": ["Si–F 2.54", "O–H 1.47", "F–H 0.99"]}]}, "starts_in_the_search": 9886, "series": ["Si(CH₃)₂R–OSiH₃, in which what changes is the group R on the centre", "Si(CH₂Cl)(CH₃)₂–OSiH₃ with each etchant"], "structures_ang": {"the separate cluster": ["C -0.758 1.042 1.880", "Si -0.180 -0.002 0.457", "C 1.133 -1.222 0.944", "C -1.672 -0.904 -0.266", "Cl -1.213 -1.819 -1.777", "O 0.403 1.002 -0.726", "Si 1.142 1.076 -2.189", "H -1.189 0.407 2.672", "H -1.528 1.763 1.559", "H 0.085 1.605 2.314", "H 1.471 -1.816 0.081", "H 2.007 -0.701 1.368", "H 0.745 -1.917 1.708", "H -2.473 -0.210 -0.557", "H -2.088 -1.643 0.434", "H 0.132 1.167 -3.271", "H 1.990 2.292 -2.217", "H 1.993 -0.119 -2.412"], "the reactants' complex": ["C -1.766 0.284 -2.895", "Si -0.821 0.592 -1.328", "C -0.912 2.358 -0.768", "C -1.443 -0.534 0.051", "Cl -1.154 -2.284 -0.371", "O 0.789 0.203 -1.547", "Si 1.741 -0.776 -2.475", "F 2.497 -1.938 1.793", "F 0.873 -2.856 3.110", "O 0.151 1.436 2.807", "O -0.927 -0.945 3.847", "O 2.047 0.565 1.037", "H -2.824 0.559 -2.750", "H -1.365 0.896 -3.719", "H -1.725 -0.774 -3.198", "H -0.262 2.537 0.103", "H -1.945 2.622 -0.488", "H -0.594 3.033 -1.579", "H -2.523 -0.424 0.220", "H -0.921 -0.355 1.000", "H 0.923 -1.483 -3.488", "H 2.760 0.059 -3.155", "H 2.420 -1.761 -1.601", "H 1.672 -2.409 2.459", "H -0.543 1.869 2.288", "H 0.822 1.145 2.136", "H -0.284 -1.638 3.583", "H -0.559 -0.112 3.477", "H 2.218 -0.371 1.306", "H 1.655 0.501 0.146"], "saddle 1": ["C 0.137 -1.647 2.309", "Si 0.072 -0.556 0.790", "C 0.933 -1.144 -0.766", "C -1.505 0.503 0.587", "Cl -1.405 2.234 1.178", "O 1.208 0.678 1.248", "Si 1.663 1.438 2.625", "F -1.809 0.045 -3.356", "F -1.531 -2.002 0.090", "O -2.121 -2.047 -2.276", "O -0.527 2.388 -2.631", "O 1.721 2.224 -0.980", "H -0.278 -2.646 2.123", "H 1.179 -1.757 2.654", "H -0.435 -1.186 3.132", "H 2.009 -0.917 -0.719", "H 0.520 -0.634 -1.651", "H 0.806 -2.225 -0.914", "H -2.339 0.060 1.141", "H -1.795 0.573 -0.468", "H 0.655 1.297 3.705", "H 1.879 2.879 2.346", "H 2.945 0.865 3.119", "H 1.561 1.668 -0.181", "H -1.552 -2.710 -2.695", "H -1.927 -0.886 -2.862", "H 0.248 2.247 -2.043", "H -0.906 1.502 -2.795", "H 2.448 1.783 -1.444", "H -1.854 -2.028 -1.265"], "intermediate 1": ["C 0.161 -1.670 2.308", "Si 0.023 -0.607 0.761", "C 0.932 -1.126 -0.802", "C -1.500 0.552 0.604", "Cl -1.326 2.303 1.105", "O 1.204 0.648 1.211", "Si 1.628 1.397 2.598", "F -1.887 0.046 -3.339", "F -1.405 -1.898 0.196", "O -2.154 -2.048 -2.197", "O -0.457 2.361 -2.699", "O 1.718 2.206 -0.969", "H 0.200 -2.737 2.037", "H 1.052 -1.442 2.914", "H -0.727 -1.532 2.947", "H 2.005 -0.888 -0.744", "H 0.519 -0.594 -1.675", "H 0.820 -2.204 -0.993", "H -2.326 0.165 1.212", "H -1.839 0.585 -0.439", "H 0.586 1.289 3.652", "H 1.895 2.834 2.336", "H 2.878 0.800 3.148", "H 1.539 1.637 -0.178", "H -1.602 -2.724 -2.619", "H -1.980 -0.852 -2.838", "H 0.291 2.225 -2.075", "H -0.875 1.487 -2.814", "H 2.465 1.779 -1.414", "H -1.839 -1.994 -1.233"], "saddle 2": ["C -2.009 1.350 -1.583", "Si -0.936 0.344 -0.418", "C -0.983 0.654 1.435", "C 0.225 -1.003 -1.136", "Cl 1.470 -0.514 -2.374", "O 0.520 1.663 -0.520", "Si 0.853 2.896 -1.567", "F -2.175 -0.975 -0.285", "F 2.318 1.140 0.900", "O -1.570 -3.099 1.220", "O 0.661 -2.537 2.826", "O 2.814 -1.421 1.418", "H -1.958 2.430 -1.372", "H -3.061 1.040 -1.506", "H -1.694 1.199 -2.629", "H -1.051 1.734 1.639", "H -1.829 0.149 1.921", "H -0.055 0.295 1.908", "H -0.370 -1.779 -1.631", "H 0.787 -1.481 -0.321", "H 0.469 2.571 -2.959", "H 2.312 3.164 -1.513", "H 0.131 4.131 -1.164", "H 1.446 1.382 0.217", "H -1.365 -3.816 0.601", "H -1.816 -2.335 0.648", "H -0.088 -2.701 2.212", "H 1.374 -2.144 2.276", "H 2.629 -0.478 1.189", "H 2.953 -1.861 0.566"], "the products' complex": ["C 0.269 2.287 -0.299", "Si 1.563 1.123 0.331", "C 3.258 1.856 0.414", "C 1.505 -0.479 -0.648", "Cl 2.800 -1.658 -0.149", "O -2.386 -0.342 0.045", "Si -2.932 0.496 1.350", "F -1.179 -2.518 0.255", "F 1.149 0.690 1.869", "O -0.637 -2.825 -2.272", "O -0.033 -1.913 2.546", "O -1.552 -0.163 -2.631", "H 0.549 2.641 -1.304", "H -0.712 1.796 -0.371", "H 0.181 3.164 0.363", "H 3.980 1.158 0.865", "H 3.606 2.103 -0.604", "H 3.249 2.785 1.007", "H 1.643 -0.293 -1.722", "H 0.548 -0.995 -0.505", "H -1.822 0.998 2.200", "H -3.699 1.655 0.833", "H -3.819 -0.341 2.200", "H -1.907 -1.234 0.162", "H -0.797 -2.758 -1.290", "H 0.324 -2.897 -2.365", "H -0.438 -2.161 1.675", "H 0.363 -1.040 2.389", "H -1.189 -1.077 -2.627", "H -1.886 -0.060 -1.715"]}, "run_times": ["search by a learned potential (OrbMol-v2) plus a model of solvation (30 atoms): 707 s on 32 vCPUs (Intel Xeon).", "convergence of saddles, with the descents to their ends, by B3LYP-D4 in C-PCM water, in PySCF, 5 runs (30 atoms): 822 to 1,535 s each on 8 vCPUs (AMD EPYC).", "relaxation of the lowest candidates by B3LYP-D4 in C-PCM water, in PySCF, 4 runs (30 atoms): 108 to 760 s each on 8 vCPUs (AMD EPYC, Intel Xeon).", "vibrations by B3LYP-D4 in C-PCM water, in PySCF, 5 runs (30 atoms): 692 to 1,267 s each on 32 vCPUs (AMD EPYC, Intel Xeon).", "def2-TZVPD single points in PySCF, in four functionals in SMD water, and in ωB97M-V also in C-PCM and a vacuum, 8 runs (30 atoms): 583 to 925 s each on 8 vCPUs (AMD EPYC, Intel Xeon).", "search by a learned potential (OrbMol-v2) plus a model of solvation, 3 runs (12 to 18 atoms): 19 to 333 s each on 16 vCPUs (AMD EPYC, Intel Xeon).", "relaxation of the lowest candidates by B3LYP-D4 in C-PCM water, in PySCF, 5 runs (2 to 18 atoms): 12 to 383 s each on 4 vCPUs (AMD EPYC, Intel Xeon).", "vibrations by B3LYP-D4 in C-PCM water, in PySCF (18 atoms): 253 s on 16 vCPUs (AMD EPYC).", "vibrations by B3LYP-D4 in C-PCM water, in PySCF, 4 runs (2 to 14 atoms): 7 to 375 s each on 4 vCPUs (AMD EPYC).", "search by a learned potential (OrbMol-v2) plus a model of solvation, 2 runs (2 to 6 atoms): 11 to 18 s each on 4 vCPUs (AMD EPYC).", "ωB97M-V/def2-QZVPPD single point in SMD water, in PySCF, 5 runs (30 atoms): 363 to 540 s each on 16 vCPUs (AMD EPYC, Intel Xeon).", "def2-TZVPD single points in PySCF, in four functionals in SMD water, and in ωB97M-V also in C-PCM and a vacuum, 5 runs (2 to 18 atoms): 11 to 271 s each on 4 vCPUs (AMD EPYC, Intel Xeon).", "ωB97M-V/def2-QZVPPD single point in SMD water, in PySCF (18 atoms): 149 s on 8 vCPUs (AMD EPYC).", "ωB97M-V/def2-QZVPPD single point in SMD water, in PySCF (12 atoms): 67 s on 4 vCPUs (AMD EPYC)."]}